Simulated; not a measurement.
{"material": "Co(0001) on Ni₂Si(101) (Co₂Si structure)", "family": "metal films on ceramics with which they would react", "design": {"metal": "Co(0001)", "substrate": "Ni2Si(101)"}, "interface": "Co(0001) on Ni₂Si(101) (Co₂Si structure)", "metal_structure": "hcp", "model": "A clean film on a clean face, at 0 K. It is strained to a common cell with at least six of its atoms to a layer, and never to a smaller one or a multiple of that, even where the two lattices match, so it usually meets the face at many different sites. The work of adhesion is the work to part them, or twice the metal's surface energy if that is less. The contact angle follows from it by the Young–Dupré equation.", "method": "r²SCAN+rVV10 with PAW at 450 eV, in the DFT code. The learned potential PET-MAD searched for the face's reconstruction and the film's placing, and DFT relaxed the lowest that it found, with the ceramic's lower half held and the film's outer layers rigid. There is no dipole correction. Each material's crystal and surface energy, and an insulator's band edges, were calculated once beforehand, and aren't among this design's timed runs.", "check_against_measurements": {"summary": "This method failed its check. On 45 pairs that would react, changes in the work of adhesion were 1.3 J/m² from those of liquid drops, mostly read at second hand, where 0.45 was allowed and predicting none gives 0.94. Under half of the large changes had the right sign. The drops' works were divided by 0.78, for temperature. A real drop lies on the products of its reaction, while this film lies on the unreacted crystal. The angle was not scored, and the height and any barrier are unchecked.", "properties": {}}, "warnings": ["The pair was screened for reactions by a potential with no spin, which can miss this metal's."], "work_of_adhesion_J_per_m2": 4.0, "work_to_part_J_per_m2": 4.0, "work_to_part_before_sides_relax_J_per_m2": 4.3, "work_to_part_by_PET_MAD_J_per_m2": 4.28, "given_back_as_sides_relax_J_per_m2": {"film": 0.19, "ceramic": 0.11}, "contact_angle_degrees": 55, "metal_surface_energy_J_per_m2": 2.55, "ceramic_surface_energy_mean_of_both_faces_J_per_m2": 2.36, "first_layer_above_highest_ceramic_atom_angstrom": 1.76, "first_layer_to_nearest_ceramic_atom": {"Co–Si": {"least_angstrom": 2.23, "mean_angstrom": 2.66, "film_atoms": 12, "film_atoms_near_the_least": 6, "near_means_within_angstrom": 0.35}, "Co–Ni": {"least_angstrom": 2.32, "mean_angstrom": 2.5, "film_atoms": 12, "film_atoms_near_the_least": 12, "near_means_within_angstrom": 0.35}}, "in_the_top_angstrom_of_a_cell_of_the_bare_face": "2 Si and 3 Ni", "area_angstrom2": 63.1, "film_principal_strains": [0.0011, -0.001], "angle_as_laid_between_film_shortest_in_plane_bond_and_face_shortest_repeat_degrees": 0.0, "k_mesh": [4, 3, 1], "crystals": ["Ni₂Si is indexed in Pnma, with a = 4.908 Å, b = 3.693 Å, c = 6.997 Å, as DFT relaxed it. It started from the Crystallography Open Database's entry 2310985, which PET-MAD relaxed first."], "structure_relaxed_by_PET_MAD": {"cell_angstrom": [[0.0, 7.386, 0.0], [-8.547, 0.0, 0.0], [0.0, 0.0, 29.572]], "elements": ["Si", "Si", "Ni", "Ni", "Ni", "Ni", "Ni", "Ni", "Si", "Si", "Ni", "Ni", "Ni", "Ni", "Si", "Si", "Ni", "Ni", "Ni", "Ni", "Ni", "Ni", "Si", "Si", "Si", "Si", "Ni", "Ni", "Ni", "Ni", "Ni", "Ni", "Si", "Si", "Ni", "Ni", "Ni", "Ni", "Si", "Si", "Ni", "Ni", "Ni", "Ni", "Ni", "Ni", "Si", "Si", "Si", "Si", "Ni", "Ni", "Ni", "Ni", "Ni", "Ni", "Si", "Si", "Ni", "Ni", "Ni", "Ni", "Si", "Si", "Ni", "Ni", "Ni", "Ni", "Ni", "Ni", "Si", "Si", "Co", "Co", "Co", "Co", "Co", "Co", "Co", "Co", "Co", "Co", "Co", "Co", "Co", "Co", "Co", "Co", "Co", "Co", "Co", "Co", "Co", "Co", "Co", "Co", "Co", "Co", "Co", "Co", "Co", "Co", "Co", "Co", "Co", "Co", "Co", "Co", "Co", "Co", "Co", "Co", "Co", "Co", "Co", "Co", "Co", "Co", "Co", "Co"], "positions_angstrom": [[-4.565, 0.921, 5.5], [-4.565, 4.615, 5.5], [-2.954, 2.768, 5.728], [-2.954, 6.461, 5.728], [-6.806, 0.922, 6.047], [-6.806, 4.615, 6.047], [-0.358, 2.768, 5.968], [-0.358, 6.461, 5.968], [-1.615, 0.921, 5.98], [-1.615, 4.614, 5.98], [-5.164, 2.768, 6.659], [-5.164, 6.461, 6.659], [-3.466, 0.922, 7.516], [-3.466, 4.615, 7.516], [-7.253, 2.769, 7.457], [-7.253, 6.462, 7.457], [-0.068, 0.922, 7.761], [-0.068, 4.616, 7.761], [-1.872, 2.77, 7.993], [-1.872, 6.463, 7.993], [-5.942, 0.923, 8.396], [-5.942, 4.616, 8.396], [-4.159, 2.769, 8.668], [-4.159, 6.462, 8.668], [-1.65, 0.923, 9.381], [-1.65, 4.616, 9.381], [-8.43, 2.77, 9.55], [-8.43, 6.463, 9.55], [-3.958, 0.923, 10.061], [-3.958, 4.616, 10.061], [-5.89, 2.77, 10.109], [-5.89, 6.463, 10.109], [-7.248, 0.923, 10.306], [-7.248, 4.616, 10.306], [-2.325, 2.77, 10.574], [-2.325, 6.463, 10.574], [-0.7, 0.922, 11.458], [-0.683, 4.616, 11.445], [-4.297, 2.77, 11.775], [-4.299, 6.462, 11.772], [-5.672, 0.924, 11.965], [-5.648, 4.616, 12.003], [-7.581, 2.796, 11.987], [-7.58, 6.434, 11.987], [-3.112, 0.92, 12.435], [-2.997, 4.616, 12.354], [-1.333, 2.782, 12.682], [-1.335, 6.45, 12.683], [-7.546, 0.922, 13.321], [-7.499, 4.614, 13.428], [-5.686, 2.73, 13.711], [-5.683, 6.505, 13.709], [-1.28, 0.923, 14.029], [-1.28, 4.614, 14.176], [-3.025, 2.776, 14.245], [-3.023, 6.455, 14.25], [-4.344, 0.923, 14.504], [-4.364, 4.616, 14.179], [-8.198, 2.754, 14.557], [-8.199, 6.474, 14.553], [-6.492, 0.925, 15.318], [-6.224, 4.621, 15.353], [-1.568, 2.975, 16.082], [-1.57, 6.254, 16.086], [-2.707, 0.922, 16.122], [-3.202, 4.616, 16.107], [-4.703, 2.611, 16.114], [-4.707, 6.625, 16.117], [-0.285, 0.916, 16.221], [0.083, 4.615, 16.257], [-6.955, 2.778, 16.486], [-6.964, 6.462, 16.486], [-8.036, 5.847, 18.299], [-10.087, 7.122, 18.158], [-3.668, 5.863, 18.172], [-5.787, 7.098, 18.268], [-7.875, 8.309, 18.284], [-10.088, 9.493, 18.156], [-3.755, 8.307, 18.215], [-5.786, 9.514, 18.266], [-8.036, 10.767, 18.299], [-10.115, 4.614, 18.043], [-3.667, 10.754, 18.172], [-5.818, 4.614, 17.962], [-6.522, 5.822, 20.121], [-8.682, 7.093, 20.15], [-10.793, 5.84, 20.087], [-4.358, 7.067, 20.153], [-6.504, 8.308, 20.17], [-8.684, 9.522, 20.149], [-10.832, 8.308, 20.14], [-4.359, 9.549, 20.152], [-6.52, 10.792, 20.121], [-8.712, 4.614, 20.192], [-10.793, 10.774, 20.087], [-4.401, 4.615, 20.069], [-7.951, 5.845, 22.069], [-10.088, 7.076, 22.069], [-3.678, 5.845, 22.069], [-5.814, 7.076, 22.069], [-7.951, 8.307, 22.069], [-10.088, 9.538, 22.069], [-3.678, 8.307, 22.069], [-5.814, 9.538, 22.069], [-7.951, 10.769, 22.069], [-10.088, 4.614, 22.069], [-3.678, 10.769, 22.069], [-5.814, 4.614, 22.069], [-6.527, 5.845, 24.072], [-8.663, 7.076, 24.072], [-10.8, 5.845, 24.072], [-4.39, 7.076, 24.072], [-6.527, 8.307, 24.072], [-8.663, 9.538, 24.072], [-10.8, 8.307, 24.072], [-4.39, 9.538, 24.072], [-6.527, 10.769, 24.072], [-8.663, 4.614, 24.072], [-10.8, 10.769, 24.072], [-4.39, 4.614, 24.072]]}, "structure_relaxed_by_DFT": {"cell_angstrom": [[0.0, 7.386, 0.0], [-8.547, 0.0, 0.0], [0.0, 0.0, 29.572]], "elements": ["Si", "Si", "Ni", "Ni", "Ni", "Ni", "Ni", "Ni", "Si", "Si", "Ni", "Ni", "Ni", "Ni", "Si", "Si", "Ni", "Ni", "Ni", "Ni", "Ni", "Ni", "Si", "Si", "Si", "Si", "Ni", "Ni", "Ni", "Ni", "Ni", "Ni", "Si", "Si", "Ni", "Ni", "Ni", "Ni", "Si", "Si", "Ni", "Ni", "Ni", "Ni", "Ni", "Ni", "Si", "Si", "Si", "Si", "Ni", "Ni", "Ni", "Ni", "Ni", "Ni", "Si", "Si", "Ni", "Ni", "Ni", "Ni", "Si", "Si", "Ni", "Ni", "Ni", "Ni", "Ni", "Ni", "Si", "Si", "Co", "Co", "Co", "Co", "Co", "Co", "Co", "Co", "Co", "Co", "Co", "Co", "Co", "Co", "Co", "Co", "Co", "Co", "Co", "Co", "Co", "Co", "Co", "Co", "Co", "Co", "Co", "Co", "Co", "Co", "Co", "Co", "Co", "Co", "Co", "Co", "Co", "Co", "Co", "Co", "Co", "Co", "Co", "Co", "Co", "Co", "Co", "Co"], "positions_angstrom": [[-4.565, 0.921, 5.5], [-4.565, 4.615, 5.5], [-2.954, 2.768, 5.728], [-2.954, 6.461, 5.728], [-6.806, 0.922, 6.047], [-6.806, 4.615, 6.047], [-0.358, 2.768, 5.968], [-0.358, 6.461, 5.968], [-1.615, 0.921, 5.98], [-1.615, 4.614, 5.98], [-5.164, 2.768, 6.659], [-5.164, 6.461, 6.659], [-3.466, 0.922, 7.516], [-3.466, 4.615, 7.516], [-7.253, 2.769, 7.457], [-7.253, 6.462, 7.457], [-0.068, 0.922, 7.761], [-0.068, 4.616, 7.761], [-1.872, 2.77, 7.993], [-1.872, 6.463, 7.993], [-5.942, 0.923, 8.396], [-5.942, 4.616, 8.396], [-4.159, 2.769, 8.668], [-4.159, 6.462, 8.668], [-1.65, 0.923, 9.381], [-1.65, 4.616, 9.381], [-8.43, 2.77, 9.55], [-8.43, 6.463, 9.55], [-3.958, 0.923, 10.061], [-3.958, 4.616, 10.061], [-5.89, 2.77, 10.109], [-5.89, 6.463, 10.109], [-7.248, 0.923, 10.306], [-7.248, 4.616, 10.306], [-2.325, 2.77, 10.574], [-2.325, 6.463, 10.574], [-0.711, 0.924, 11.444], [-0.703, 4.617, 11.451], [-4.301, 2.769, 11.742], [-4.301, 6.464, 11.742], [-5.668, 0.923, 11.937], [-5.654, 4.617, 11.976], [-7.601, 2.769, 11.978], [-7.601, 6.464, 11.977], [-3.12, 0.923, 12.451], [-3.078, 4.617, 12.425], [-1.358, 2.775, 12.66], [-1.358, 6.459, 12.66], [-7.445, 0.923, 13.356], [-7.485, 4.617, 13.348], [-5.64, 2.736, 13.672], [-5.641, 6.498, 13.672], [-1.21, 0.924, 14.015], [-1.229, 4.617, 14.101], [-3.022, 2.768, 14.218], [-3.022, 6.466, 14.218], [-4.336, 0.924, 14.54], [-4.356, 4.617, 14.396], [-8.14, 2.766, 14.516], [-8.142, 6.469, 14.517], [-6.419, 0.924, 15.366], [-6.363, 4.617, 15.297], [-1.488, 2.857, 15.968], [-1.489, 6.376, 15.971], [-2.711, 0.924, 16.125], [-2.911, 4.617, 16.123], [-4.714, 2.77, 16.082], [-4.714, 6.465, 16.082], [-0.213, 0.925, 16.235], [-0.02, 4.617, 16.274], [-6.994, 2.758, 16.482], [-6.992, 6.476, 16.481], [-7.941, 5.824, 18.396], [-10.002, 7.131, 18.218], [-3.575, 5.863, 18.184], [-5.697, 7.066, 18.335], [-7.764, 8.313, 18.327], [-10.002, 9.495, 18.217], [-3.666, 8.313, 18.264], [-5.697, 9.559, 18.336], [-7.94, 10.802, 18.398], [-10.047, 4.62, 18.23], [-3.575, 10.762, 18.186], [-5.741, 4.619, 17.856], [-6.45, 5.824, 20.222], [-8.609, 7.102, 20.254], [-10.734, 5.861, 20.204], [-4.312, 7.073, 20.251], [-6.444, 8.313, 20.289], [-8.61, 9.523, 20.254], [-10.756, 8.314, 20.208], [-4.312, 9.552, 20.251], [-6.449, 10.8, 20.223], [-8.64, 4.62, 20.302], [-10.733, 10.765, 20.204], [-4.329, 4.62, 20.142], [-7.893, 5.85, 22.286], [-10.03, 7.082, 22.286], [-3.62, 5.85, 22.286], [-5.757, 7.082, 22.286], [-7.893, 8.313, 22.286], [-10.03, 9.544, 22.286], [-3.62, 8.313, 22.286], [-5.757, 9.544, 22.286], [-7.893, 10.775, 22.286], [-10.03, 4.62, 22.286], [-3.62, 10.775, 22.286], [-5.757, 4.62, 22.286], [-6.469, 5.85, 24.289], [-8.605, 7.082, 24.289], [-10.742, 5.85, 24.289], [-4.332, 7.082, 24.289], [-6.469, 8.313, 24.289], [-8.605, 9.544, 24.289], [-10.742, 8.313, 24.289], [-4.332, 9.544, 24.289], [-6.469, 10.775, 24.289], [-8.605, 4.619, 24.289], [-10.742, 10.775, 24.289], [-4.332, 4.619, 24.289]]}, "notes_on_the_results": {"warnings": ["By PET-MAD's energies of known phases, these two would react, by 0.07 eV an atom. This is their contact before any new phase has grown."]}, "run_times": ["search of a film's placings with PET-MAD (120 atoms): 106 s on 16 vCPUs (AMD EPYC).", "r²SCAN+rVV10 relaxation of a slab (120 atoms): 1,945 s on 60 vCPUs (Intel Xeon).", "r²SCAN+rVV10 relaxation of a slab, 5 runs (48 to 72 atoms): 95 to 1,179 s each on 16 vCPUs (AMD EPYC, Intel Xeon)."]}